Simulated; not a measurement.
{"step": "CH3I* → CH3* + I*", "face": "Co(0001)", "about": "Part of a network of reactions for the thermal atomic layer deposition of Co on itself. The slab was cut from the crystal at rev-vdW-DF2's lattice (a = 2.478, c = 4.003 Å), and is 6.0 Å thick, with its lowest 50% of atoms held. It's a magnet in rev-vdW-DF2, with up to 1.7 μB on an atom, and the learned potentials that proposed its structures take no spin. In rev-vdW-DF2's tests of this slab with Cl, CO and an adatom, a finer k-mesh than the energies' moved an energy of adsorption by up to 0.02 eV (1.2%), a wider cell (where the site was the same) by 0.01 eV (0.7%), and more held layers by 0.02 eV (0.9%), where the percentages are of those energies' mean size. r²SCAN+rVV10 makes the clean slab a stronger magnet than rev-vdW-DF2 does (1.80 μB an atom against 1.67), and can stand apart on it: counted from CH₄ and H₂, it puts a C atom 0.67 eV higher, against at most 0.13 on the pure metals without spin.", "method": "Plane-wave PAW DFT in our DFT code. rev-vdW-DF2 made the structures and vibrations, from starts that learned potentials proposed, and r²SCAN+rVV10, optB88-vdW and RPBE are single points on those structures. optB88-vdW is close kin to rev-vdW-DF2, so their agreement shows little, and RPBE has no dispersion, so it binds large fragments too weakly. A star marks what is adsorbed. Each fragment is alone in its cell on a clean face, where a film that grows is crowded and rough. Energies are electronic, with no zero-point energy unless they say so. The slab is Co64, with its lowest 32 atoms held, in a cell of 0.85 nm² by 22.5 Å, with a dipole correction. Its k-mesh is 2×2 shifted for structures and 3×3 shifted for energies, which are extrapolated from a Gaussian smearing of 0.2 eV. Each energy had a search for lower electronic states. rev-vdW-DF2's also tested for a magnet, and the other methods have spin only where it found one. Wavenumbers are with the slab held still, so by the reduced mass the stretch of a bond to one of its atoms is too low, by up to about half where that atom is much the lighter. Reactants and products are each at their lowest found, and apart, from runs that aren't among those timed here. Free molecules and solids were relaxed in rev-vdW-DF2 too, in cells and meshes of their own, and each method has one cutoff for them and the slab. Atoms count as bonded within 1.22 times the sum of their covalent radii plus 0.1 Å, and hollows of different stacking aren't told apart.", "search": "The learned potential PET-MAD began 18 scans and 40 guesses with the bonds half made, and refined the lowest, which it also tried at 24 other places. Another learned potential climbed from 32 copies of the lowest tops. DFT tried 2 of the lowest paths, and a lower one may exist. Moves between sites and conformers are taken to be faster than the step. One calculator jumped between all these structures, which is the likely cause of any warning on its trajectory's energy.", "known_errors": ["Against 15 barriers of small molecules on Ru, Rh, Ir and NiAl, derived from measurements (three are those of functionals that match molecular beams, one of them RPBE), the mean absolute error was 0.41 eV (46% of the mean size) in rev-vdW-DF2, 0.50 (55%) in r²SCAN+rVV10, 0.35 (39%) in optB88-vdW and 0.16 (18%) in RPBE. On average rev-vdW-DF2 put the 7 from the gas 0.56 eV (77%) too low, the 5 splittings on the surface 0.29 eV (31%) too low and the 3 recombinations 0.28 eV (22%) too high. In rev-vdW-DF2, 29 differences between them of over 0.2 eV (0.87 on average) were 58% off, and 86% had the right sign. So rev-vdW-DF2 missed our pass mark (0.2 eV and 25%, with differences under 50% off and 85% right in sign). RPBE met it. Trends between faces are barely tested. No measured case had a halogen, a precursor or a large ligand, or was on Mo or a silicide.", "A random 162 steps were searched again on PET-MAD alone, about three times as hard and from another seed. In rev-vdW-DF2 its top was over 0.1 eV lower (about 14% of a typical barrier) in 24, and that much higher in 11. Only 10 of the lower ones were converged saddles that lead to the products, and those were at most 0.5 eV lower.", "As a test of the program alone, VASP made r²SCAN+rVV10 single points on the same structures for 1099 steps of smaller fragments without spin. Its barriers differed from our DFT code's by a mean 0.004 eV (0.6% of their mean size), and by at most 0.03."], "outcome": "The top is a saddle that was converged on DFT's forces, with a negative curvature along its mode. DFT relaxations from its two sides gave the structures before and after it. Those could stop at 0.05 eV/Å, so either may be a shelf and no true minimum.", "top_above_the_reactants_eV": {"rev-vdW-DF2": 0.43, "r²SCAN+rVV10": 0.25, "optB88-vdW": 0.37, "RPBE": 0.36, "range": "0.18 eV, 51% of their mean size (0.18 eV without RPBE)"}, "top_above_the_free_molecule_eV": {"rev-vdW-DF2": -0.52, "r²SCAN+rVV10": -0.82, "optB88-vdW": -0.56, "RPBE": 0.21, "range": "1.03 eV, 195% of their mean size (0.30 eV without RPBE)", "signs": "differ, but only by RPBE's"}, "reaction_energy_eV": {"rev-vdW-DF2": -1.64, "r²SCAN+rVV10": -1.86, "optB88-vdW": -1.55, "RPBE": -1.31, "range": "0.55 eV, 35% of their mean size (0.31 eV without RPBE)", "signs": "agree"}, "rates": {"about": "By transition-state theory, at kT/h over the highest in free energy of the top and the two sides, with no tunnelling, diffusion or count of equivalent paths. Where two fragments meet, a constant is per site, and is to be multiplied by both coverages. The adsorbate's atoms vibrate harmonically on a rigid slab, with imaginary modes and those under 50 cm⁻¹ raised to that, which understates the entropy of what is loosely bound.", "°C": [200, 300, 400], "forward": {"rev-vdW-DF2_zero_point_change_to_the_top_eV": -0.12, "rev-vdW-DF2_prefactor_over_the_top_at_300_°C_per_s": "3.0e+13", "log10_rate_constant_per_s": {"rev-vdW-DF2": [10.0, 10.8, 11.3], "r²SCAN+rVV10": [12.0, 12.3, 12.6], "optB88-vdW": [10.6, 11.2, 11.7], "RPBE": [10.7, 11.3, 11.7], "range": [2.0, 1.5, 1.3], "range_without_RPBE": [2.0, 1.5, 1.3]}}, "backward": {"rev-vdW-DF2_zero_point_change_to_the_top_eV": -0.05, "rev-vdW-DF2_prefactor_over_the_top_at_300_°C_per_s": "6.4e+14", "log10_rate_constant_per_s": {"rev-vdW-DF2": [-6.8, -2.9, -0.2], "r²SCAN+rVV10": [-7.2, -3.2, -0.4], "optB88-vdW": [-5.3, -1.7, 0.9], "RPBE": [-2.6, 0.5, 2.8], "range": [4.6, 3.7, 3.2], "range_without_RPBE": [1.9, 1.5, 1.3]}}, "from_the_gas": {"about": "Of an ideal gas that is trapped at every collision, and then either leaves or takes this step, on 15 sites a nm².", "collisions_per_site_and_s_at_10_Pa": [6800.0, 6200.0, 5700.0], "log10_chance_per_collision": {"rev-vdW-DF2": [0.0, 0.0, 0.0], "r²SCAN+rVV10": [0.0, 0.0, 0.0], "optB88-vdW": [0.0, 0.0, 0.0], "RPBE": [-3.1, -2.6, -2.3], "range": [3.1, 2.6, 2.3], "range_without_RPBE": [0.0, 0.0, 0.0]}}}, "in_rev-vdW-DF2": {"apart": {"CH3I*": "I to 2 Co", "CH3*": "C to 3 Co", "I*": "I to 3 Co"}, "along_the_path": {"before": {"eV_against_the_top_on_the_structures_mesh": -0.4, "parting_C1–I5_Å": 2.23, "bonded": "I to 2 Co"}, "top": {"eV_against_the_top_on_the_structures_mesh": 0.0, "parting_C1–I5_Å": 3.2, "bonded": "I to 3 Co"}, "after": {"eV_against_the_top_on_the_structures_mesh": -2.06, "parting_C1–I5_Å": 4.37, "bonded": "C to 3 Co; I to 3 Co"}}, "at_the_top": {"bonds_to_the_slab_Å": {"I5–Co(s)": [2.59, 2.59, 2.65]}, "own_bonds_Å": {"C1–H2": 1.09, "C1–H3": 1.09, "C1–H4": 1.09}, "bader_charge_e": -0.2, "bader_charges_e": {"C1": -0.13, "H2": 0.04, "H3": 0.04, "H4": 0.04, "I5": -0.2}, "work_function_eV": {"clean": 5.21, "with_it": 4.7}, "d_band_centre_of_the_bonded_atoms_when_clean_eV": -1.39, "moment_of_the_cell_μB": {"clean": 106.89, "with_it": 105.67}, "largest_move_of_a_slab_atom_Å": 0.05, "wavenumbers_cm-1": "80i 28i 51 57 60 86 123 230 308 629 1349 1350 3001 3167 3196", "structure_Å": "C1 0.00 0.00 3.53; H2 0.19 0.92 4.09; H3 0.66 -0.27 2.71; H4 -0.68 -0.75 3.93; I5 -2.50 1.48 2.19; Co(s) -3.83 2.24 0.04; Co(s) -2.57 0.05 0.03; Co(s) -1.29 2.25 0.03"}}, "notes": ["No barrier was sought between the gas and its adsorbed state."], "run_times": ["a search for a fragment's poses with the learned potential PET-MAD (69 atoms): 155 s on 16 vCPUs (AMD EPYC).", "a search for a step's saddles with the learned potential PET-MAD (69 atoms): 1,274 s on 16 vCPUs (Intel Xeon).", "rev-vdW-DF2 search for a saddle and its ends in our DFT code, with the learned potential PET-MAD choosing the steps, 2 runs (69 atoms): 855 to 1,709 s each on 16 vCPUs (AMD EPYC, Intel Xeon).", "rev-vdW-DF2 relaxation of a slab in our DFT code (64 atoms): 82 s on 16 vCPUs (Intel Xeon).", "rev-vdW-DF2 single point on a slab in our DFT code, with a search for lower electronic states, 3 runs (64 to 69 atoms): 138 to 1,014 s each on 16 vCPUs (Intel Xeon).", "r²SCAN+rVV10 single point on a slab in our DFT code, with a search for lower electronic states, 2 runs (64 to 69 atoms): 241 to 790 s each on 16 vCPUs (AMD EPYC, Intel Xeon).", "optB88-vdW single point on a slab in our DFT code, with a search for lower electronic states, 2 runs (64 to 69 atoms): 173 to 277 s each on 16 vCPUs (AMD EPYC, Intel Xeon).", "RPBE single point on a slab in our DFT code, with a search for lower electronic states, 2 runs (64 to 69 atoms): 124 to 171 s each on 16 vCPUs (AMD EPYC).", "searches for saddles and their ends with a learned potential, and not DFT (69 atoms): 6 s on one shared H100.", "rev-vdW-DF2 force constants of an adsorbate by finite differences in our DFT code (69 atoms): 1,310 s on 16 vCPUs (Intel Xeon)."]}